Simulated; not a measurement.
{"formula": "Cu2ZnSiS4", "space_group": "Pmn2_1", "property": "point defect", "of": {"defect": "Al on Zn's site"}, "method": {"name": "HSE06 supercell at one k-point, with the atoms held where r²SCAN left them after a search in PBEsol, and corrected for its size", "program": "VASP 6.6.1, with our DFT code for the band gap and the permittivities, and pydefect 0.10.1 for the correction", "known_error": "Twenty donors' levels were 0.13 eV from measured ones on average, but the eight deeper than 0.1 eV were 0.3 off and the worst 1.2."}, "notes": ["Charges from +1 to −1 were calculated, in a supercell of 64 atoms whose images lie 11.5 Å apart. There, at one mean-value k-point, away from Γ, VASP relaxed eight defect structures with PBEsol, and then, with r²SCAN, the best at each charge that the defect held. A relaxation stops, often at its first step in the second functional, once it is predicted to gain under 4 meV more in the first or 8 meV in the second, and that gain is counted. One that runs out of steps may have up to 50 meV left. The size correction (after Kumagai and Oba) uses a static permittivity of 8.2 to 9.2 by axis.", "Only the nearest neighbours are listed, so longer bonds may be left out.", "The remaining notes are on the crystal's structure and ground state.", "r²SCAN puts Cu's and Ag's filled d levels too high, so such a compound's gap is typically 0.6 to 1.1 eV too narrow, and can close."], "caution": "Some of these results are doubtful; see the notes after them.", "values": {"host_band_gap_eV": 2.67, "stable_charges": [1, 0], "further_charges_may_be_stable": true, "transition_levels": [{"charges": "+1/0", "above_valence_band_eV": 2.31, "below_conduction_band_eV": 0.36}]}, "structure": {"cell": {"a": 7.311, "b": 6.41, "c": 6.116}, "sites": [["Cu", "4b", 0.248, 0.1717, 0], ["Zn", "2a", 0, 0.3483, 0.4908], ["Si", "2a", 0, 0.6702, 0.9897], ["S", "2a", 0, 0.3553, 0.8738], ["S", "2a", 0, 0.6804, 0.3405], ["S", "4b", 0.2371, 0.8341, 0.8712]], "relaxed_in": "r²SCAN", "starting_structure": "a measured one from the Crystallography Open Database"}, "ground_state": {"method": "r²SCAN", "program": "our DFT code", "energy_above_hull_meV_per_atom": 0, "magnetic_order": "none"}, "notes_on_the_results": {"notes": ["VASP then ran HSE06 on three of the defect's structures and on the perfect cell, with the atoms held. Those are the states that were stable in r²SCAN or might become so, and the hybrid hasn't tested any other charge. The valence-band top is the perfect cell's highest level, moved by r²SCAN's step from its k-point to the true top, and the gap of 2.7 eV is HSE06's by our DFT code.", "As the Fermi level rises through the gap, the defect's charge goes from +1 to 0. (+1/0) lies 2.31 eV above the valence-band top and 0.36 eV below the conduction-band bottom. No negative state was found to be stable in the gap (but no starting structure put a second electron into the first one's distortion).", "Counting from the valence-band top, the study from r²SCAN's energies, in the same gap, has (+1/0) at 2.19 eV. That study's energy at a charge of 0 isn't plain r²SCAN's, whose self-interaction tends to spread a carrier. The trapped electron's energy is taken from its orbital, as calculated in the same structure without that carrier. Not all of that study's levels are settled.", "At a charge of +1, it has 4 S at 2.26 to 2.30 Å, where Zn had 4 S at 2.32 to 2.37 Å. At a charge of 0, with one unpaired electron and 63% of the atoms' spin on two Si, one Al and one Zn, it has 4 S at 2.26 to 2.31 Å, where Zn had 4 S at 2.32 to 2.37 Å.", "With self-interaction taken out, the study in r²SCAN traps an electron 0.48 eV from the conduction-band bottom, at a charge of 0. Methods can differ by half an eV or more on such a carrier, even on one structure.", "HSE06 often makes so wide a gap too narrow, by a few tenths of an eV or, in the widest, by over 2 eV, so levels may lie further from one edge or both than is given, and one just inside the true gap may be missed.", "Another form of this crystal is 2 meV per atom lower, so this one may be unstable to a distortion that this supercell can't hold."]}, "run_times": {"this_property": ["Our DFT code, r²SCAN single point (16 atoms, 36 k-points): 14 s on 4 vCPUs (AMD EPYC).", "Our DFT code, HSE06 single point with band energies (16 atoms, 36 k-points, bands at 1 k-point): 91 s on 16 vCPUs (AMD EPYC).", "Our DFT code, r²SCAN single point with band energies (16 atoms, 64 k-points, bands at 4 k-points): 20 s on 4 vCPUs (AMD EPYC).", "Our DFT code, r²SCAN DFPT Γ-point phonons, permittivity and Born charges with their ground state (16 atoms, 54 k-points, 54-point k-mesh for the density and further k-points of its own for the field's response): 68 s on 16 vCPUs (AMD EPYC).", "pydefect, finite-size charge corrections, 11 runs: 1 to 3 s each on 4 vCPUs (AMD EPYC), summing to 23 s.", "Its runs, timed or not, include those on the perfect crystal, and the semilocal search for the defect's structures."]}}